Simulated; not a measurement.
{"formula": "BaPb2BrF5", "space_group": "P4/nmm", "property": "lattice thermal conductivity", "of": {"temperature_K": 300}, "method": {"name": "the phonons' Boltzmann equation with three-phonon, four-phonon and isotope scattering, and wave-like tunnelling between branches, on forces from r²SCAN", "program": "The DFT code, phono3py 4.13 and FourPhonon 1.3, with our own scripts for the force constants", "known_error": "In our test of r²SCAN near 300 K on 7 crystals with such strongly damped phonons, it was typically a factor of 1.4 from the measured value, and mostly too low."}, "notes": ["The crystal is taken as perfectly ordered, and any mixing of its elements on one kind of site, as in a solid solution, would usually lower the conductivity, and greatly if their masses differ widely.", "The conductivity is a mean over directions, for the perfect lattice as it is at 0 K, whether or not that survives to this temperature.", "The force constants were fitted to the forces in 66 randomly displaced supercells, with Born charges found by perturbation theory with r²SCAN.", "The strongest bonds set the cubic forces' share, which says little of a loosely held atom.", "The carriers' medians are weighted by the heat that each mode carries, and that of the free path needn't be the product of the other two. These medians follow whichever modes still carry the heat, so more scattering can raise them.", "The carriers' speed along a direction is only its part that way, and the figures that name no direction are of the mean.", "Branches are counted from the lowest at each wavevector.", "The phonons' mesh has 405 wavevectors, and a listed mode's share of the heat is that of all its equivalent wavevectors together. The modes nearest Γ also stand for the longer waves that the mesh misses, so their shares, and those of the lowest frequencies, depend on the mesh. The four-phonon rates are sampled at random, so the lifetime and share of a mode that is scattered mostly that way can be far off.", "Tunnelling between branches is in the conductivity, and is left out of the shares of the heat and of the medians.", "An element's sites are numbered in the order in which the structure lists them.", "Wavevectors q are in the reciprocal axes of the conventional cell.", "The vibrations are calculated without spin–orbit coupling, which can shift them with such heavy atoms.", "The remaining notes are on the crystal's structure and ground state.", "Without spin–orbit coupling, the gap in r²SCAN of a halide of Tl or Pb is typically about 10% too narrow.", "With spin–orbit coupling a gap in r²SCAN is usually too narrow, so it needn't be nearer the real one than the gap without."], "caution": "Some of these results are doubtful; see the notes after them.", "values": {"conductivity_W_per_m_K": 0.94, "conductivity_by_axis_W_per_m_K": {"a": 1.2, "b": 1.2, "c": 0.47}, "isotopically_pure_conductivity_W_per_m_K": 0.95, "conductivity_in_100_nm_grains_W_per_m_K": 0.87, "conductivity_by_axis_within_one_100_nm_grain_W_per_m_K": {"a": 1.1, "b": 1.1, "c": 0.42}, "frequency_below_which_heat_is_carried_in_100_nm_grains_cm-1": {"50%": 39, "90%": 174}, "percent_of_heat_by_the_lowest_three_branches_in_100_nm_grains": 57, "lattice_thermal_diffusivity_mm2_per_s": 0.47, "isochoric_heat_capacity_MJ_per_m3_K": 2.02, "heat_carriers": {"median_free_path_nm": 7.4, "median_speed_km_per_s": 1.5, "median_lifetime_ps": 4.6, "percent_of_heat_capacity_that_carries_half_the_heat": 1.6}, "heat_carriers_along_the_best_direction": {"median_speed_km_per_s": 1.3, "median_lifetime_ps": 4.1, "percent_of_heat_capacity_that_carries_half_the_heat": 1.1}, "heat_carriers_along_the_worst_direction": {"median_speed_km_per_s": 1.0, "median_lifetime_ps": 7.8, "percent_of_heat_capacity_that_carries_half_the_heat": 0.22}, "frequency_below_which_heat_is_carried_cm-1": {"50%": 36, "90%": 155}, "percent_of_heat_by_frequency_cm-1": {"0 to 25": 27, "25 to 50": 38, "50 to 75": 10, "75 to 100": 7, "100 to 125": 4, "125 to 150": 2, "150 to 175": 2, "175 to 200": 2, "200 to 225": 2, "over 225": 5}, "percent_of_heat_by_branch": {"1": 17, "2": 26, "3": 19, "4": 4, "5": 2, "6": 2, "7 to 54": 31}, "modes_that_carry_the_most_heat": [{"branch": 2, "at": "q = (1/9, 0, 0)", "equivalent_wavevectors": 4, "frequency_cm-1": 14, "speed_km_per_s": 2.2, "lifetime_ps": 31, "percent_of_heat": 4.7}, {"branch": 3, "at": "q = (1/9, 0, 0)", "equivalent_wavevectors": 4, "frequency_cm-1": 19, "speed_km_per_s": 2.9, "lifetime_ps": 12, "percent_of_heat": 3.3}, {"branch": 3, "at": "q = (0, 0, 1/5)", "equivalent_wavevectors": 2, "frequency_cm-1": 19, "speed_km_per_s": 2.6, "lifetime_ps": 22, "percent_of_heat": 2.8}, {"branch": 3, "at": "q = (1/9, 1/9, 0)", "equivalent_wavevectors": 4, "frequency_cm-1": 30, "speed_km_per_s": 3.2, "lifetime_ps": 9.7, "percent_of_heat": 2.8}, {"branch": 1, "at": "q = (1/9, 0, 1/5)", "equivalent_wavevectors": 8, "frequency_cm-1": 13, "speed_km_per_s": 1.4, "lifetime_ps": 22, "percent_of_heat": 2.6}, {"branch": 2, "at": "q = (1/9, 1/9, 1/5)", "equivalent_wavevectors": 8, "frequency_cm-1": 18, "speed_km_per_s": 1.6, "lifetime_ps": 16, "percent_of_heat": 2.1}, {"branch": 2, "at": "q = (2/9, 1/9, 1/5)", "equivalent_wavevectors": 16, "frequency_cm-1": 25, "speed_km_per_s": 1.7, "lifetime_ps": 7.9, "percent_of_heat": 2.0}, {"branch": 2, "at": "q = (1/9, 0, 1/5)", "equivalent_wavevectors": 8, "frequency_cm-1": 16, "speed_km_per_s": 1.9, "lifetime_ps": 9.6, "percent_of_heat": 2.0}], "heat_capacity_weighted_anharmonic_linewidth_percent_of_frequency": 7.2, "cubic_forces_at_classical_thermal_displacements_percent_of_harmonic": 23, "four_phonon_percent_of_heat_carrying_phonons_scattering": 22, "tunnelling_percent_of_conductivity": 31}, "structure": {"origin_choice": 2, "cell": {"a": 5.954, "c": 9.731}, "sites": [["Ba", "2a", 0.75, 0.25, 0], ["Pb", "2c", 0.25, 0.25, 0.2752], ["Pb", "2c", 0.25, 0.25, 0.6795], ["Br", "2b", 0.75, 0.25, 0.5], ["F", "2c", 0.25, 0.25, 0.0387], ["F", "8j", 0.0156, 0.0156, 0.8137]], "relaxed_in": "r²SCAN", "starting_structure": "a calculated one from the Materials Project"}, "ground_state": {"method": "r²SCAN", "program": "dft", "energy_above_hull_meV_per_atom": 0, "magnetic_order": "none"}, "notes_on_the_results": {"notes": ["The conductivity would be 25% higher without four-phonon scattering, and unchanged in the relaxation-time approximation.", "Our own correction for the longest sound waves, which phono3py's mesh samples poorly, gives 7% of the conductivity.", "The grains' walls are taken to scatter every phonon. The conductivity in grains includes 0.30 W/(m K) of tunnelling, which was calculated again with the walls' scattering added to the modes' widths. The values by axis within one grain include tunnelling.", "Tunnelling isn't calculated again for the mean values without four-phonon scattering and with one isotope of each element, but is held at 0.30 W/(m K).", "By the fitted force constants, the lowest optical mode at Γ is 39 cm⁻¹, moving the atoms mostly perpendicular to c, with 76% of its kinetic energy on Pb (56% on Pb2 and 20% on Pb1) and 16% on F; and the lowest mode of the waves that double the cell, at Z, is 16 cm⁻¹, moving the atoms mostly perpendicular to c, with 66% of its kinetic energy on Pb (34% on Pb1 and 32% on Pb2), 22% on Ba and 12% on F. Under 40 cm⁻¹ the fit can be off by tens of cm⁻¹, and can hide a weak instability. A mode can be low because its atoms are heavy, so these shares needn't show which atom is held most loosely.", "At 300 K its phonons are strongly damped. Heat then also shifts their frequencies, which is left out, and can change the value by a third or more.", "A separate calculation of its harmonic spectrum, by frozen waves, found no imaginary mode at its own wavevectors."]}, "run_times": {"this_property": ["Drawing of randomly displaced supercells: 1 s on 4 vCPUs (Intel Xeon).", "r²SCAN single point, 48 runs: from 9 s (72 atoms, 4 k-points) to 25 s (90 atoms, 6 k-points) on 16 vCPUs (AMD EPYC), summing to 12 min.", "r²SCAN single point, 22 runs: from 22 s to 34 s (both of those: 54 atoms, 4 k-points) on 4 vCPUs (AMD EPYC), summing to 11 min.", "r²SCAN DFPT permittivity and Born charges with their ground state (18 atoms, 36 k-points, further k-points of its own for the field's response): 16 s on 16 vCPUs (AMD EPYC).", "phono3py and FourPhonon, phonon Boltzmann transport with three-phonon scattering and randomly sampled four-phonon processes, after a fit of force constants to given forces (18 atoms, 405 three-phonon q-points): 3.5 min on 16 vCPUs (Intel Xeon).", "Together these used 4.9 vCPU-hours."]}}